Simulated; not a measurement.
{"formula": "Cu2Zn5", "space_group": "C2/c", "property": "optical response and colour of a metal", "method": {"name": "r²SCAN", "program": "dft", "known_error": "In our tests on 21 metals, its reflectance near 633 nm missed the measured one by 4 percentage points in the median, but by 19 to 28 in copper, TiN and AuAl₂, and in an earlier test by 38 in VN."}, "notes": ["The spectrum is that of independent particles, without local fields or spin–orbit coupling. The free electrons' damping isn't calculated, but taken as 0.1 eV. The transitions between bands are smeared by 0.1 eV, and their lifetimes, which would smooth peaks and dips, are left out.", "A reflectance is a flat surface's at normal incidence, and the colour is that of its mirror reflection in daylight. They and ε are means over polarisations. The film is free-standing and has that mean ε, and the sunlight is AM1.5G. The sphere is far smaller than the wavelength, and a value for a range is a mean over photon energy. The dip is the lowest clear local minimum from 390 to 750 nm, and its place is only rough.", "r²SCAN puts the filled d bands of Cu too high, so any transitions from them begin too low, in a true metal by some tenths of an eV.", "The lowest plasmon is taken as the first energy at which ε₁ rises through zero with an ε₂ under 2, or under 5 if that zero is sharp. The strongest peak of energy loss can lie far higher. Over 8 eV ε₁ often grazes zero, so the plasmon can be many eV wide, and another zero could have counted. Its energy hasn't been tested against measurement."], "caution": "The crystal's structure or ground state is in some doubt; see the notes after the results.", "values": {"unscreened_plasma_energy_of_free_electrons_eV": 8.53, "least_unscreened_plasma_energy_over_polarisations_eV": 8.08, "polarisation_of_plasmon_and_onset": "none, as they are those of the mean ε", "lowest_plasmon_eV": 12.29, "interband_onset_eV": null, "reflectance_percent": {"450 nm": 65, "550 nm": 55, "633 nm": 45, "650 nm": 53}, "permittivity_at_633_nm": {"ε1": -1.4, "ε2": 10}, "dip_in_reflectance": {"wavelength_nm": 620, "reflectance_percent": 43}, "interband_ε2": {"0.5 eV": 43, "0.75 eV": 11, "1 eV": 5.1, "1.25 eV": 3.3, "1.5 eV": 3.4, "2 eV": 11, "3 eV": 20, "5 eV": 4.3}, "plasmonic_quality_−ε1/ε2_at_633_nm": 0.13, "colour_CIELAB": {"L*": 78, "a*": -4, "b*": -10, "C*": 11}, "sunlight_absorbed_by_an_opaque_piece_percent": 24, "daylight_through_a_10_nm_film_percent": 22, "width_of_hyperbolic_range_eV": 0.0, "absorption_of_a_small_sphere_in_water_um2_per_um3": {"400 to 700 nm": 13, "700 to 1350 nm": 2.6}, "mean_interband_ε2_from_800_to_2500_nm": 9.3}, "structure": {"cell": {"a": 11.707, "b": 4.595, "c": 6.823, "beta": 95.1}, "sites": [["Cu", "8f", 0.0727, 0.1692, 0.1071], ["Zn", "4e", 0, 0.6831, 0.25], ["Zn", "8f", 0.1362, 0.3285, 0.4615], ["Zn", "8f", 0.2149, 0.1602, 0.8236]], "relaxed_in": "r²SCAN", "starting_structure": "a calculated one from the Alexandria database"}, "ground_state": {"method": "r²SCAN", "program": "dft", "energy_above_hull_meV_per_atom": 15, "magnetic_order": "none"}, "notes_on_the_results": {"notes": ["The free electrons' plasma energy is 8.53 eV (8.9 at 31° from c, 8.5 at 36° from a and 8.1 along b). The mean ε₁ first rises through zero at 1.99 eV, but with an ε₂ of 11 that is too damped to count as a plasmon. The lowest zero that is sharp, or has little loss, is the plasmon at 12.29 eV.", "Up to 8 eV, the mean ε₂ of the transitions between bands has a local peak of 25 at 2.5 eV. It is already over 1 at 0.3 eV, the lowest energy that is looked at, so no onset is given. A clear window, in which it stays under 1 just above the plasmon, is looked for only where the plasmon lies under 5 eV.", "At 633 nm, by axis, ε is −3.3 + 6.3i along b, −2.4 + 18i at 41° from c and 1.5 + 6.7i at 36° from a. Depending on the polarisation, the reflectance runs from 31 to 55%, a contrast of 24 points.", "Between 0.5 and 5 eV, a small sphere of it in water absorbs with its most prominent peak at 1.89 eV, where its cross-section for each volume is 27 μm² per μm³ and ε is −3.0 + 4.6i for the polarisation that absorbs most. By 5 eV that cross-section has risen further, to 101. The sphere's plasmon needs ε₁ near −3.5 and a small ε₂.", "From 1.94 eV to 2.37 eV, ε₁ is negative for one polarisation and positive for another. But to count as hyperbolic it has to be larger in size than ε₂ in both, and no such range is 0.05 eV wide. Within that stretch it comes nearest at 1.97 eV, where ε is −2.6 + 6.6i along b and 2.2 + 7.1i at 37° from a.", "The remaining notes are on the crystal's structure and ground state.", "Learned potentials relaxed some other structures of this formula and put them higher, and DFT didn't calculate them, so one may still be lower."]}, "run_times": {"this_property": ["r²SCAN single point with independent-particle optics (14 atoms, 360 k-points, 180-point k-mesh for the optics, 158 bands, k·p interpolation between the k-points): 2.1 min on 16 vCPUs (AMD EPYC)."]}}